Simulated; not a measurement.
{"material": "amorphous Al₄₃Mg₂₃Si₁₈B₁₆ oxynitride with 47% N", "nominal_atomic_percent": {"Al": 19.6, "B": 7.29, "Mg": 10.48, "N": 25.58, "O": 28.85, "Si": 8.2}, "how_its_cells_were_made": "The learned potential PET-MAD-S 1.6 cooled 6 melts of about 101 atoms (starting temperature 3700 to 4300 K) at 100 to 120 K/ps, with its pressure corrected to DFT's, to 45% of their starting temperature, and then to 300 K in a few ps. VASP, in r²SCAN+rVV10 without spin, then relaxed each glass's atoms and volume at 0 K. Springs kept the hot anions from pairing. So fast a quench leaves more disorder than a real glass has, and the composition may really crystallise or unmix.", "cell": "Number 6 of 6. One cell's values scatter about the glass's.", "atoms_in_the_cell": {"Al": 20, "B": 7, "Mg": 10, "N": 25, "O": 29, "Si": 8}, "structure": {"method": "A learned potential's quench, last relaxed in r²SCAN+rVV10 by our DFT code.", "cubic_cell_side_angstrom": 10.347, "positions_angstrom": {"Al": [[5.77, 6.68, 1.47], [2.87, 8.8, 4.34], [2.73, 7.62, 1.58], [7.43, 6.17, 9.85], [4.78, 2.17, 2.33], [0.5, 6.14, 10.16], [9.34, 4.2, 8.33], [5.51, 1.93, 6.67], [9.35, 4.0, 3.68], [1.71, 3.17, 2.86], [5.58, 3.51, 4.68], [6.28, 5.09, 7.29], [7.08, 3.14, 1.57], [3.08, 5.3, 7.73], [10.1, 8.17, 4.98], [0.78, 6.3, 3.19], [7.49, 6.59, 4.66], [0.95, 0.7, 5.18], [9.61, 8.03, 1.66], [9.68, 2.92, 0.92]], "B": [[3.37, 10.21, 1.95], [7.26, 8.85, 3.03], [0.76, 6.97, 7.91], [1.77, 6.84, 5.72], [4.22, 4.69, 2.63], [8.22, 5.18, 1.32], [5.18, 7.88, 3.47]], "Mg": [[4.45, 6.38, 5.26], [8.56, 7.23, 7.41], [1.43, 0.52, 0.39], [8.37, 3.56, 5.94], [8.26, 0.68, 4.7], [4.88, 4.25, 10.13], [5.2, 0.92, 9.88], [7.9, 0.25, 7.99], [6.29, 9.08, 5.84], [1.28, 4.0, 5.82]], "N": [[1.08, 2.44, 1.26], [6.59, 7.45, 3.15], [7.05, 10.23, 9.86], [4.46, 2.16, 5.15], [1.64, 7.44, 4.37], [7.86, 5.38, 8.31], [10.13, 7.46, 8.91], [3.5, 0.03, 0.53], [2.76, 5.91, 6.08], [0.79, 4.51, 3.68], [9.89, 10.22, 7.98], [3.96, 0.72, 2.9], [6.28, 7.46, 10.24], [2.57, 10.25, 5.33], [9.99, 9.62, 0.36], [0.67, 7.32, 6.56], [4.62, 8.31, 4.66], [1.07, 6.84, 1.43], [8.12, 9.15, 1.94], [8.75, 4.03, 1.95], [1.47, 1.86, 8.95], [4.54, 1.85, 8.25], [6.4, 3.55, 6.32], [6.86, 4.99, 0.87], [0.08, 4.24, 9.91]], "O": [[6.83, 0.68, 6.42], [1.84, 1.95, 4.11], [8.2, 5.03, 4.48], [7.01, 9.72, 4.03], [4.72, 9.29, 8.82], [0.59, 1.87, 6.42], [5.56, 2.49, 0.75], [1.67, 6.1, 8.6], [6.26, 6.33, 5.98], [8.87, 6.33, 0.77], [4.79, 4.98, 3.84], [10.0, 9.96, 4.76], [4.41, 7.6, 2.31], [8.41, 7.8, 5.56], [9.96, 4.42, 6.75], [9.11, 2.38, 8.31], [2.99, 3.61, 9.79], [9.0, 2.45, 4.43], [2.59, 3.63, 7.28], [3.49, 3.48, 2.52], [7.05, 8.57, 7.8], [4.41, 5.34, 1.47], [3.32, 7.64, 10.31], [1.83, 9.37, 9.1], [4.78, 5.19, 8.32], [6.24, 2.86, 3.11], [8.4, 1.65, 1.0], [9.63, 7.31, 3.34], [2.5, 9.21, 2.46]], "Si": [[3.36, 1.13, 4.49], [1.43, 3.18, 10.09], [0.1, 1.45, 7.9], [6.29, 8.78, 9.25], [3.04, 2.5, 8.33], [8.32, 10.26, 0.69], [3.35, 9.11, 9.71], [0.15, 9.14, 9.1]]}}, "density": {"method": "The volume that VASP's r²SCAN+rVV10 gave after the learned potential's quench.", "known_error": "It was 4% from the measured density (root mean square) in 45 oxide glasses and dense films.", "g_per_cm3": 2.84}, "thermal_conductivity": {"method": "Calculated by the harmonic theory of Allen and Feldman, in r²SCAN+rVV10 without spin, by our plane-wave PAW DFT code. That relaxed the cell's atoms again at its volume, to 0.003 eV/Å, and found its force constants by perturbation theory, at 500 eV and Γ. They were interpolated to 4×4×4 wavevectors, with the long-ranged forces of the Born charges. A mode's diffusivity sums its couplings to the others by the heat flux, and we gave that sum's delta function a Gaussian's standard deviation of 1.6 meV, which is four spacings of the lower half of the modes. The modes have Bose–Einstein statistics, and the structure is frozen at every temperature. Anharmonicity, the long free paths of sound waves, any electrons' heat and a film's interfaces are left out.", "known_error": "It usually reads low, and it failed its check on films. For about 55 bulk oxide glasses at room temperature, it gave a median 0.8 of the measured value, and 0.65 to 1.1 for eight in ten. About a quarter of those were measured as diffusivities, which we multiplied by our own heat capacities. For 19 oxide and nitride films the median was 0.8 too, but that range was 0.5 to 1.6, and it predicted the changes between one laboratory's films no better than assuming none. In–Zn and In–Ga–Zn oxides read 0.45 to 0.75, and no oxide of Hf or Zr could be checked. Other temperatures are nearly unchecked, and the cold values can be much lower still, as Si₃N₄'s was at 100 K.", "cautions": ["Some of these results are doubtful; see the notes after them."], "at_300_k_w_per_m_k": 1.18, "along_x_y_and_z_at_300_k_w_per_m_k": [1.26, 1.15, 1.15], "by_temperature_w_per_m_k": {"100 K": 0.49, "150 K": 0.753, "200 K": 0.946, "250 K": 1.08, "300 K": 1.18, "400 K": 1.31, "500 K": 1.39, "600 K": 1.44}, "notes_on_the_results": {"cautions": ["In this cell, halving or doubling the Gaussian changes the value at 100 K by 12%."]}}, "dielectric_response": {"method": "Perturbation theory in r²SCAN+rVV10 by our DFT code, on a shifted 2×2×2 mesh, with the ions' part from the harmonic modes at Γ. One soft mode can dominate that part in a cell.", "known_error": "These weren't themselves checked against measurements. In 356 oxide cells both constants were a median 2% above those of a method in VASP, whose static constant erred by about 25% against measured oxides. That one was 1.6 to 1.8 times too high for five of nine films with much La or Zr, and only 0.4 to 0.6 of the four highest measured constants, those of Nb₂O₅, SrTa₂O₆, LaLuO₃ and a bismuth borate.", "electronic_dielectric_constant": 3.27, "static_dielectric_constant": 8.37, "mean_born_charges_e": {"Al": 2.64, "B": 1.89, "Mg": 2.05, "N": -2.19, "O": -1.92, "Si": 2.99}}, "run_times": ["r²SCAN+rVV10 relaxation, perturbation theory with a field and Allen–Feldman sums in our DFT code (99 atoms): 376 s on 16 vCPUs (AMD EPYC)."]}